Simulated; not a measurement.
{"step": "H in the O vacancy → the vacancy + H on a nearby anion, in a cell of charge +1", "site": "a vacancy of O", "place": "3.0 Å into the orthorhombic HfO₂ from interface 1, orthorhombic HfO₂(100) under amorphous SiO₂", "stack": "orthorhombic HfO₂(100) on amorphous SiO₂", "series": ["the reactions of one O vacancy (at O98, a vacancy of O) in a stack of orthorhombic HfO₂(100) on amorphous SiO₂, by the reagent", "the step H in the O vacancy → the vacancy + H on a nearby anion, in a cell of charge +1, at the O vacancy of orthorhombic HfO₂ in a stack of orthorhombic HfO₂(100) on amorphous SiO₂, by its depth at interface 1, orthorhombic HfO₂(100) under amorphous SiO₂", "H in the O vacancy → the vacancy + H on a nearby anion, in a cell of charge +1, at the vacancy that O98 leaves in a stack of orthorhombic HfO₂(100) on amorphous SiO₂, and in stacks of the same bonding, by the share of Zr among Hf and Zr"], "model": "The clean cell has 261 atoms and is 11.3 × 11.3 Å in the plane. It repeats 13 Å of orthorhombic HfO₂ and 13 Å of amorphous SiO₂, with no vacuum. The periodic stack has 13 Å of orthorhombic HfO₂(100), at its own lattice, and 13 Å of amorphous SiO₂, with two abrupt interfaces and no hydrogen. The crystal's longest axis is normal to the interfaces, so it is polarised along them, and not across them. The glass was melted and quenched between the crystal's faces, with springs to keep the crystal whole, on the learned potential NEP89, and then annealed on the learned potential PET-MAD, while a restraint kept the layers from polarising along the normal. This one was chosen from 8 that r²SCAN relaxed, by their energies, gaps, built-in fields and odd coordinations. r²SCAN aged it by keeping whichever of 210 local disturbances lowered it, and relaxed its atoms and its period. It is one model of many possible local structures.", "method": "Plane-wave PAW DFT in our DFT code, with waves that fade out about a cutoff of 510 eV and end at 561, the one k-point (¼, ¼, ¼) and 0.01 eV of Gaussian smearing. A model of springs sketched routes for this step, with its possible partners and the sides from which they meet. A learned potential followed those, and proposed 4 routes. The meta-GGA r²SCAN took a single point at each one's top, and relaxed the ends of each, with all atoms free in a fixed lattice. It ran a climbing-image nudged elastic band of five inner images on 2 of them, and the one with about the lowest top is given, with a preference for the named bonds and for low ends. The screened hybrid HSE06 then relaxed that route's ends and band again. The values in the double range-separated hybrid HISS are single points on HSE06's structures. A charge's periodic images are removed by this study's own solution of Komsa and Pasquarello's model for layered dielectrics. A band edge is the bulk's in the same functional, lined up by the potential in its layer. Every functional's start, top and end were solved with a search for lower electronic states. This is one step at one site of one model, and another mechanism can be lower. The energies have no vibrations, tunnelling or temperature.", "known_errors": "Against 10 measured activation energies of H₂'s reaction with dangling bonds and of the H's loss, with zero-point terms, HSE06 was 0.35 eV off on average (16% of their size). That missed our marks, but beat predicting no change between like cases. The others' mean misses were: HISS 0.36 eV (17%), r²SCAN 0.39 eV (18%). At the Si and Ge of a channel, its barriers counted from H₂ in the gas were on average 0.33 eV too low (21%), and its energies to free an H atom 0.48 eV too high (18%). Some of the measured barriers count from H₂ dissolved in the oxide, which could move that first error by 0.1 eV (6%) either way. Those are all in Si, SiGe, SiC or SiO₂, and no other material's, passivant's or step's energy was checked. In 162 cases drawn at random, a wider search from another seed found a top over 0.1 eV lower in r²SCAN for 11, by up to 1.05 eV (65% of its barrier). In 124 cases, VASP's r²SCAN barrier on the same structures differed by 0.01 eV on average (0.9%).", "conventions": "The reaction energy is the end's less the start's. Each is this route's own local minimum, with the reactants or the products side by side, and their lowest form can lie well under it. Atoms keep their numbers in the clean stack, but for added ones and the site's own H, which follow those, and z runs across the layers. Each near atom is given in one periodic image, so a bond may cross the cell's edge. An IAO charge is an atom's charge in our DFT code's intrinsic atomic orbitals. This thin cell's gap is wider than the bulk's, so it can hold a carrier on atoms that it would leave in a thick layer.", "bonds_in_HSE06": {"broken": ["Hf31–H262", "Hf37–H262"], "formed": ["O243–H262"]}, "barrier_eV": {"HSE06": 2.93, "HISS": 3.1, "r²SCAN": 3.05}, "reverse_barrier_eV": {"HSE06": 1.15, "HISS": 1.23, "r²SCAN": 1.09}, "reaction_energy_eV": {"HSE06": 1.78, "HISS": 1.87, "r²SCAN": 1.96}, "agreement_of_the_functionals": {"spread_of_the_barrier": "0.17 eV, or 6% of HSE06's barrier", "all_give_the_reaction_energy_one_sign": true}, "paths": {"HSE06": {"distance_along_it_angstrom": [0.0, 0.92, 1.93, 2.69, 3.45, 4.22, 5.02], "uncorrected_energy_eV": [0.0, 1.14, 2.91, 2.71, 2.32, 1.93, 1.75], "lengths_angstrom": {"Hf31–H262": [2.13, 2.23, 2.65, 3.09, 3.8, 4.49, 4.97], "Hf37–H262": [2.1, 2.62, 3.41, 4.09, 4.6, 4.88, 4.87], "Hf42–H262": [2.56, 2.17, 2.15, 2.36, 2.52, 2.56, 2.69], "Hf46–H262": [2.82, 2.34, 2.23, 2.37, 2.58, 2.81, 2.78], "O243–H262": [2.6, 1.85, 1.0, 0.96, 0.96, 0.97, 0.97]}}, "r²SCAN": {"distance_along_it_angstrom": [0.0, 0.91, 2.01, 2.78, 3.46, 4.33, 5.04], "uncorrected_energy_eV": [0.0, 0.99, 3.03, 2.8, 2.47, 2.06, 1.93], "lengths_angstrom": {"Hf31–H262": [2.13, 2.19, 2.66, 3.16, 3.79, 4.56, 4.95], "Hf37–H262": [2.11, 2.67, 3.48, 4.17, 4.61, 4.92, 4.88], "Hf42–H262": [2.54, 2.18, 2.17, 2.39, 2.51, 2.58, 2.69], "Hf46–H262": [2.84, 2.34, 2.25, 2.4, 2.59, 2.84, 2.79], "O243–H262": [2.61, 1.95, 1.0, 0.97, 0.97, 0.97, 0.97]}}}, "hydrogen's_vibrations_in_r²SCAN": {"moving_atoms_with_all_others_held": ["H262"], "harmonic_modes_per_cm": {"start": [780, 981, 1268], "top": ["378i", 1296, 2919], "end": [516, 933, 3490]}, "zero_point_energy_to_add_eV": {"barrier": {"H": 0.073, "D": 0.052}, "reverse_barrier": {"H": -0.045, "D": -0.032}, "reaction_energy": {"H": 0.118, "D": 0.084}}}, "rates": {"about": "Estimates as (kT/h) exp(−barrier/kT), with any zero-point term above, and with no entropy or tunnelling. They are for atoms that already lie as at that end, so the supply of a reactant isn't in them. A barrier under 0.15 eV has none, nor has a path with no top between its ends, or an end that is held or that lies over a dip. The isotope ratio is from the harmonic partition functions of the modes above. An error of 0.1 eV is a factor of 18 at 125 °C, and of 6 at 400 °C.", "forward at 125 °C": {"log10_per_second": {"HSE06": -25.1, "HISS": -27.2, "r²SCAN": -26.6}, "spread_in_decades": 2.1, "rate_over_that_with_D_for_every_moving_H": 0.6}, "forward at 400 °C": {"log10_per_second": {"HSE06": -9.3, "HISS": -10.6, "r²SCAN": -10.2}, "spread_in_decades": 1.3, "rate_over_that_with_D_for_every_moving_H": 0.9}, "reverse at 125 °C": {"log10_per_second": {"HSE06": -1.1, "HISS": -2.1, "r²SCAN": -0.3}, "spread_in_decades": 1.8, "rate_over_that_with_D_for_every_moving_H": 1.7}, "reverse at 400 °C": {"log10_per_second": {"HSE06": 4.9, "HISS": 4.3, "r²SCAN": 5.3}, "spread_in_decades": 1.0, "rate_over_that_with_D_for_every_moving_H": 1.6}}, "electrons_in_HSE06": {"gap of orthorhombic HfO₂, eV": 6.03, "start": {"iao_charges": {"H262": -0.34, "Hf31": 1.51, "Hf37": 1.5, "Hf42": 1.57, "Hf46": 1.56, "O243": -0.72}, "localised orbitals over the valence edge of orthorhombic HfO₂": [{"eV": -0.03, "spin": "both", "filling": 1.0, "largest_shares": {"O199": 0.19, "H262": 0.13, "O130": 0.13, "O243": 0.09}}, {"eV": 5.84, "spin": "both", "filling": 0.0, "largest_shares": {"Hf37": 0.09, "Hf41": 0.09, "Hf48": 0.05, "Hf46": 0.05}}]}, "top": {"iao_charges": {"H262": 0.28, "Hf31": 1.32, "Hf37": 1.31, "Hf42": 1.45, "Hf46": 1.51, "O243": -0.74}, "localised orbitals over the valence edge of orthorhombic HfO₂": [{"eV": 3.21, "spin": "both", "filling": 1.0, "largest_shares": {"H262": 0.19, "Hf37": 0.18, "Hf31": 0.15, "Hf42": 0.06}}, {"eV": 5.72, "spin": "both", "filling": 0.0, "largest_shares": {"Hf37": 0.12, "Hf31": 0.07, "Hf46": 0.07, "Hf41": 0.05}}]}, "end": {"iao_charges": {"H262": 0.41, "Hf31": 1.38, "Hf37": 1.31, "Hf42": 1.43, "Hf46": 1.46, "O243": -0.75}, "localised orbitals over the valence edge of orthorhombic HfO₂": [{"eV": 2.91, "spin": "both", "filling": 1.0, "largest_shares": {"Hf37": 0.2, "Hf31": 0.17, "Hf42": 0.14, "Hf46": 0.09}}, {"eV": 5.7, "spin": "both", "filling": 0.0, "largest_shares": {"Hf31": 0.11, "Hf37": 0.1, "Hf42": 0.09, "Hf46": 0.07}}]}}, "ends_in_HSE06": {"start": [{"atom": "H262", "bonds_angstrom": {"Hf37": 2.105, "Hf31": 2.131}, "bond_angles_degrees": [134.3]}, {"atom": "Hf31", "bonds_angstrom": {"O51": 2.068, "O101": 2.096, "O81": 2.11, "O79": 2.121, "H262": 2.131, "O67": 2.143, "O117": 2.151}}, {"atom": "Hf37", "bonds_angstrom": {"O83": 2.048, "O80": 2.092, "H262": 2.105, "O107": 2.137, "O66": 2.163, "O118": 2.185, "O121": 2.187}}, {"atom": "Hf42", "bonds_angstrom": {"O243": 1.941, "O132": 2.103, "O130": 2.132, "O118": 2.135, "O106": 2.139, "O197": 2.239}}, {"atom": "Hf46", "bonds_angstrom": {"O243": 1.939, "O117": 2.006, "O121": 2.044, "O233": 2.09, "O225": 2.094, "O103": 2.426}}, {"atom": "O243", "bonds_angstrom": {"Hf46": 1.939, "Hf42": 1.941}, "bond_angles_degrees": [139.7]}], "end": [{"atom": "H262", "bonds_angstrom": {"O243": 0.97}}, {"atom": "Hf31", "bonds_angstrom": {"O51": 2.064, "O101": 2.108, "O81": 2.115, "O79": 2.143, "O117": 2.145, "O67": 2.22}}, {"atom": "Hf37", "bonds_angstrom": {"O83": 2.045, "O80": 2.114, "O107": 2.163, "O118": 2.188, "O121": 2.192, "O66": 2.257}}, {"atom": "Hf42", "bonds_angstrom": {"O106": 2.072, "O118": 2.091, "O243": 2.108, "O130": 2.108, "O132": 2.159, "O197": 2.262}}, {"atom": "Hf46", "bonds_angstrom": {"O117": 1.987, "O121": 2.026, "O233": 2.101, "O243": 2.105, "O225": 2.108, "O103": 2.375}}, {"atom": "O243", "bonds_angstrom": {"H262": 0.97, "Hf46": 2.105, "Hf42": 2.108}, "bond_angles_degrees": [117.0, 117.3, 125.7]}]}, "near_atoms_in_HSE06_angstrom": {"start": {"H262": [-0.39, 0.78, -1.53], "O243": [-0.12, 0.63, 1.05], "Hf42": [-1.96, 0.45, 0.46], "Hf46": [1.57, 1.33, 0.41], "O117": [1.99, -0.08, -0.96], "O130": [-1.55, -1.46, -0.38], "Hf31": [0.65, -0.82, -2.47], "O225": [2.38, -0.15, 1.65], "O134": [1.28, -2.27, 1.59], "O121": [0.6, 3.04, -0.16], "O118": [-2.28, 2.25, -0.64], "Hf37": [-0.63, 2.83, -1.96], "O199": [-1.32, -2.12, 2.2], "Si177": [1.73, -1.19, 2.74], "O197": [-2.46, 2.11, 1.88], "O81": [-1.08, -1.92, -2.95], "O106": [-3.46, -0.01, -0.99], "O132": [-3.45, -0.08, 1.85], "O232": [0.6, -0.84, 3.83], "O83": [1.21, 2.56, -2.82], "O103": [3.32, 2.07, -1.11], "O51": [0.06, 0.34, -4.08], "O233": [3.09, 2.36, 1.41], "O80": [-2.02, 2.01, -3.29], "Si175": [-3.77, 1.39, 2.54]}, "top, those over 0.1 Å from the start": {"H262": [0.0, 0.0, 0.0], "O243": [-0.09, 0.38, 0.92], "Hf42": [-2.07, 0.47, 0.35], "Hf46": [1.7, 1.4, 0.33], "O130": [-1.68, -1.54, -0.3], "O121": [0.55, 3.01, -0.06], "O118": [-2.39, 2.28, -0.67]}, "end, those over 0.1 Å from the start": {"H262": [-0.19, 0.44, 2.34], "O243": [-0.16, 0.65, 1.4], "Hf42": [-1.96, 0.5, 0.32], "O118": [-2.37, 2.29, -0.68]}}, "other_routes_in_r²SCAN": ["Its top lies 0.07 eV under the given one's."], "run_times": ["r²SCAN relaxation in our DFT code (261 atoms): 95 s on 16 vCPUs (AMD EPYC).", "r²SCAN single point with a search for lower states in our DFT code, 4 runs (261 atoms): 261 to 984 s each on 16 vCPUs (AMD EPYC).", "sketches of the reaction's routes from a model of springs: 6 s on 2 vCPUs (AMD EPYC).", "searches for saddles and their ends with a learned potential, and not DFT (261 atoms): 34 s on one shared H100.", "r²SCAN single point in our DFT code, 4 runs (261 atoms): 65 to 149 s each on 16 vCPUs (AMD EPYC, Intel Xeon).", "r²SCAN relaxation of a reaction's end in our DFT code, 8 runs (261 atoms): 130 to 353 s each on 16 vCPUs (AMD EPYC, AMD EPYC 9755).", "r²SCAN elastic band in our DFT code, 2 runs (261 atoms): 607 to 797 s each on 32 vCPUs (AMD EPYC, Intel Xeon).", "HSE06 relaxation in our DFT code (261 atoms): 481 s on 32 vCPUs (AMD EPYC).", "HSE06 single point with a search for lower states in our DFT code (261 atoms): 63 s on one H200.", "HSE06 relaxation of a reaction's end in our DFT code, 2 runs (261 atoms): 424 to 538 s each on 32 vCPUs (AMD EPYC, AMD EPYC 9755).", "HSE06 elastic band in our DFT code (261 atoms): 3,438 s on 32 vCPUs (AMD EPYC).", "HSE06 single point with a search for lower states in our DFT code, 3 runs (261 atoms): 1,275 to 1,406 s each on 32 vCPUs (AMD EPYC).", "HISS single point with a search for lower states in our DFT code, 3 runs (261 atoms): 1,530 to 1,790 s each on 32 vCPUs (AMD EPYC).", "HISS single point with a search for lower states in our DFT code (261 atoms): 75 s on one H200.", "r²SCAN displacements of hydrogen in our DFT code, 3 runs (261 atoms): 366 to 707 s each on 16 vCPUs (AMD EPYC, AMD EPYC 9755, Intel Xeon 6975P-C)."]}